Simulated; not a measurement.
{"formula": "C26H16F8P2", "space_group": "P-1", "property": "Bader charges", "method": {"name": "r²SCAN+rVV10, with Bader's analysis of the density", "program": "our DFT code", "known_error": "In our tests on over 100 crystals, our DFT code's and VASP's mean charges of an element differed by 0.01 e in the median, and by about 0.3 e at most, in perchlorates, where our DFT code's match a calculation with all the electrons."}, "notes": ["Sites are numbered by element in the order of the structure's list, and are given only where an element's atoms differ by 0.05 e or more.", "A Bader charge is not an oxidation state: in a salt it's usually smaller, and in an alloy it also counts how the atoms share the space.", "Our own script averages the atoms' charges, and gives any maximum of the density on a bond between two like atoms of a non-metal or metalloid to those atoms.", "The remaining notes are on the crystal's structure and ground state.", "In a crystal of molecules, the gap in r²SCAN+rVV10 was typically 35 to 45% narrower than by G₀W₀ in our tests."], "caution": "The crystal's structure or ground state is in some doubt; see the notes after the results.", "values": {"mean_charges_e": {"C": 0.03, "H": 0.08, "P": 1.72, "F": -0.69}, "charges_of_unlike_sites_e": {"C1": -0.01, "C2": 0.48, "C3": 0.02, "C4": -0.49, "C5": 0.02, "C6": 0.48, "C7": 0.47, "C8": 0.03, "C9": -0.48, "C10": -0.01, "C11": 0.49, "C12": 0.01, "C13": -0.55, "H1": 0.08, "H2": 0.1, "H3": 0.1, "H4": 0.09, "H5": 0.06, "H6": 0.05, "H7": 0.04, "H8": 0.09}, "mean_basin_volumes_Å3": {"C": 10.6, "H": 6.4, "P": 15.0, "F": 15.5}}, "structure": {"cell": {"a": 7.203, "b": 8.954, "c": 9.18, "alpha": 111.54, "beta": 97.36, "gamma": 96.13}, "sites": [["C", "2i", 0.0055, 0.29, 0.0211], ["C", "2i", 0.0063, 0.9577, 0.199], ["C", "2i", 0.0901, 0.8649, 0.0773], ["C", "2i", 0.1699, 0.0907, 0.7695], ["C", "2i", 0.1825, 0.3461, 0.9984], ["C", "2i", 0.2013, 0.6332, 0.4568], ["C", "2i", 0.2599, 0.2456, 0.8758], ["C", "2i", 0.2151, 0.4793, 0.4532], ["C", "2i", 0.2628, 0.7762, 0.5919], ["C", "2i", 0.292, 0.4652, 0.5931], ["C", "2i", 0.347, 0.7537, 0.7262], ["C", "2i", 0.3601, 0.6027, 0.7315], ["C", "2i", 0.4755, 0.051, 0.5802], ["H", "2i", 0.0576, 0.6322, 0.8842], ["H", "2i", 0.1634, 0.3741, 0.344], ["H", "2i", 0.2266, 0.9138, 0.0612], ["H", "2i", 0.2599, 0.4663, 0.0737], ["H", "2i", 0.2981, 0.3453, 0.594], ["H", "2i", 0.4248, 0.9509, 0.3206], ["H", "2i", 0.4822, 0.1775, 0.5927], ["H", "2i", 0.4229, 0.5945, 0.8413], ["P", "2i", 0.2278, 0.97, 0.5771], ["F", "2i", 0.1017, 0.1073, 0.2958], ["F", "2i", 0.1225, 0.6453, 0.3209], ["F", "2i", 0.434, 0.3047, 0.8591], ["F", "2i", 0.4198, 0.8866, 0.859]], "relaxed_in": "r²SCAN+rVV10", "starting_structure": "a measured one from the Crystallography Open Database"}, "ground_state": {"method": "r²SCAN+rVV10", "program": "our DFT code", "energy_above_hull_meV_per_atom": 321, "magnetic_order": "none"}, "notes_on_the_results": {"notes": ["The remaining notes are on the crystal's structure and ground state.", "The crystal's relaxation moved far from the starting structure.", "Its volume ends 10% smaller and its cell's c ends 7% shorter than in the measured structure from which it began. The calculation leaves out thermal and zero-point expansion."]}, "run_times": {"this_property": ["Our DFT code, r²SCAN+rVV10 single point with Bader charges (52 atoms, 80 k-points): 29 s on 16 vCPUs (AMD EPYC)."]}}